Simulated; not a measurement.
{"formula": "(NH4)2VF5", "space_group": "Pnma", "property": "band gap", "method": {"name": "HSE06, without phonons or spin–orbit coupling", "program": "dft", "known_error": "In our tests on 44 magnetic insulators of 3d metals, HSE06 missed the measured gap, mostly an edge of absorption, by 0.7 eV on average, and was usually too wide."}, "notes": ["Excitations within a partly filled d shell can absorb light far below this gap.", "Coordinates of k are in the reciprocal axes of the conventional cell.", "The remaining notes are on the crystal's structure and ground state.", "r²SCAN+U+rVV10 can choose the wrong magnetic order, or give one to a crystal that really has none."], "caution": "The crystal's structure or ground state is in some doubt; see the notes after the results.", "structure": {"cell": {"a": 6.166, "b": 7.502, "c": 11.095}, "sites": [["N", "4c", -0.0037, 0.25, 0.3654], ["N", "4c", 0.438, 0.25, 0.7984], ["H", "4c", 0.0661, 0.25, 0.642], ["H", "4c", 0.1594, 0.25, 0.3805], ["H", "4c", 0.2984, 0.25, 0.8491], ["H", "4c", 0.4686, 0.25, 0.2257], ["H", "8d", 0.0721, 0.6369, 0.5979], ["H", "8d", 0.0517, 0.637, 0.2461], ["V", "4a", 0, 0, 0], ["F", "4c", 0.1045, 0.25, 0.9723], ["F", "8d", 0.0936, 0.5467, 0.8388], ["F", "8d", 0.2184, 0.0567, 0.5599]], "relaxed_in": "r²SCAN+U+rVV10 (U = 1 eV on V)", "starting_structure": "a measured one from the Crystallography Open Database"}, "values": {"band_gap_eV": 3.79, "gap_type": "indirect, but nearly direct", "valence_top_at": "zone-boundary point k = (0.5, 0, 0)", "conduction_bottom_at": "Γ", "least_direct_gap_eV": 3.81, "least_direct_gap_at": "zone-boundary point k = (0.5, 0, 0.5)", "sizes_of_the_largest_moments_within_atomic_spheres_μB": {"V": 1.52}}, "ground_state": {"method": "r²SCAN+U+rVV10", "program": "dft", "energy_above_hull_meV_per_atom": 0, "band_gap_eV": 2.03, "magnetic_order": "antiferromagnetic", "kind_of_order_is_decided_in_this_method": false}, "notes_on_the_results": {"notes": ["The remaining notes are on the crystal's structure and ground state.", "The magnetic order is undecided, since the lowest states are too close to rank with confidence.", "The gap depends on the order: in r²SCAN+U+rVV10 and on the same k-points, another state, with a net moment of 1.0 μB per formula unit, has a gap that is 0.22 eV narrower."]}, "run_times": {"this_property": ["HSE06 single point with band energies (64 atoms, 18 k-points, bands at 7 k-points, spin-polarised): 2.4 min on 16 vCPUs (AMD EPYC)."]}}